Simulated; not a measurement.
{"formula": "MgIrCuGa", "space_group": "F-43m", "property": "Bader charges", "method": {"name": "r²SCAN, with Bader's analysis of the density", "program": "our DFT code", "known_error": "In our tests on over 100 crystals, our DFT code's and VASP's mean charges of an element differed by 0.01 e in the median, and by about 0.3 e at most, in perchlorates, where our DFT code's match a calculation with all the electrons."}, "notes": ["A Bader charge is not an oxidation state: in a salt it's usually smaller, and in an alloy it also counts how the atoms share the space.", "Our own script averages the atoms' charges, and gives any maximum of the density on a bond between two like atoms of a non-metal or metalloid to those atoms.", "Electrons between the atoms, as in an electride, count as an atom's unless the density has a maximum there.", "The values leave out spin–orbit coupling."], "structure": {"cell": {"a": 6.075}, "sites": [["Mg", "4a", 0, 0, 0], ["Ir", "4c", 0.25, 0.25, 0.25], ["Cu", "4d", 0.75, 0.75, 0.75], ["Ga", "4b", 0.5, 0.5, 0.5]], "relaxed_in": "r²SCAN", "starting_structure": "a calculated one from the Open Quantum Materials Database"}, "values": {"mean_charges_e": {"Mg": 1.61, "Ir": -1.83, "Cu": -0.2, "Ga": 0.41}, "mean_basin_volumes_Å3": {"Mg": 4.9, "Ir": 24.4, "Cu": 13.9, "Ga": 12.8}}, "ground_state": {"method": "r²SCAN", "program": "our DFT code", "energy_above_hull_meV_per_atom": 78, "magnetic_order": "none"}, "run_times": {"this_property": ["Our DFT code, r²SCAN single point with Bader charges (4 atoms, 16×16×16 k-mesh): 13 s on 4 vCPUs (AMD EPYC)."]}}